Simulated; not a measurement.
{"formula": "CdSn3I6Br2", "space_group": "C2/m", "property": "Mössbauer parameters", "of": {"nucleus": "119Sn"}, "method": {"name": "r²SCAN+rVV10", "program": "dft", "known_error": "In our tests its isomer shifts missed 27 measured ones by 0.12 mm/s on average, and its splittings were typically a quarter off, and too large for tin(II)."}, "notes": ["The parameters are for atoms at rest. Velocities are for the γ ray of 23.87 keV. The splitting has the sign of eQVzz, for the excited level's tabulated quadrupole moment Q of −132 mb (Stone, IAEA, INDC(NDS)-0833, 2021). A site's number counts its element's sites in the structure's order.", "The isomer shift is against CaSnO₃ or SnO₂, from the density at the nucleus by a straight line that is fitted to the measured shifts of 27 sites. How well it ranks similar crystals hasn't been tested.", "Spin–orbit coupling is left out, which can move the gradients at and beside Sn and I. In our tests it moved some heavy elements' by next to nothing, and Bi's in Bi₂Se₃ by over half.", "The remaining notes are on the crystal's structure and ground state.", "The gap of a halide in r²SCAN+rVV10 is typically 25 to 35% too narrow, by our tests."], "structure": {"cell": {"a": 15.146, "b": 8.701, "c": 7, "beta": 94.39}, "sites": [["Cd", "2a", 0, 0, 0], ["Sn", "2d", 0, 0.5, 0.5], ["Sn", "4e", 0.25, 0.25, 0], ["I", "4i", 0.148, 0, 0.7422], ["I", "8j", 0.0877, 0.2454, 0.2535], ["Br", "4i", 0.3321, 0, 0.249]], "relaxed_in": "r²SCAN+rVV10", "starting_structure": "a calculated one from the Alexandria database"}, "values": {"sites": {"Sn1": {"isomer_shift_mm_per_s": 4.02, "quadrupole_splitting_mm_per_s": -0.3, "Vzz_1e21_V_per_m2": 3.6, "asymmetry": 0.34, "Vzz_axis": "towards a neighbouring Br"}, "Sn2": {"isomer_shift_mm_per_s": 4.08, "quadrupole_splitting_mm_per_s": -0.51, "Vzz_1e21_V_per_m2": 6.02, "asymmetry": 0.34, "Vzz_axis": "towards a neighbouring Br"}}, "mean_isomer_shift_mm_per_s": 4.06}, "ground_state": {"method": "r²SCAN+rVV10", "program": "dft", "energy_above_hull_meV_per_atom": 55, "magnetic_order": "none"}, "notes_on_the_results": {"notes": ["By Löwdin's projections, Sn1's valence shell holds 1.94 s and 1.59 p electrons, of which the p orbital along the axis of Vzz holds 0.49 electrons, and the two across it 0.55 each on average; Sn2's valence shell holds 1.96 s and 1.62 p electrons, of which the p orbital along the axis of Vzz holds 0.48 electrons, and the two across it 0.57 each on average. These counts move charge from anions to cations, so they compare only between sites with like neighbours, and to about 0.03 electron. In our tests an imbalance of under 0.2 electron followed the gradient poorly. In a few test crystals an s electron was worth about +3.6 mm/s of shift, and a p electron −0.4."]}, "run_times": {"this_property": ["r²SCAN+rVV10 single point with electric field gradients (12 atoms, 90 k-points): 16 s on 16 vCPUs (Intel Xeon).", "r²SCAN+rVV10 single point (12 atoms, 90 k-points): 10 s on 16 vCPUs (AMD EPYC).", "Together these used 6.9 vCPU-minutes."]}}